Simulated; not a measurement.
{"formula": "Ag2CO3", "space_group": "P2_1/m", "property": "pair of antisites", "of": {"defect": "C and O on each other's sites", "ends_as": "another defect, in which an exchanged atom lies far from the site that it was given", "charge": 0}, "method": {"name": "r²SCAN supercell, relaxed in a fixed cell", "program": "dft", "known_error": "It wasn't checked against measurement; in seven tests a larger cell changed it by up to 0.34 eV, and may change it by more where the two atoms aren't neighbours or leave their sites."}, "notes": ["Two nearby atoms of unlike elements, from among C and O, were exchanged in a supercell of 96 atoms that repeats every 11.3 Å, and all atoms were relaxed in the fixed cell.", "Only the neutral defect was calculated, though in a crystal with a gap a charged one may cost less.", "An element's sites are numbered in the order in which the structure lists them.", "The remaining notes are on the crystal's structure and ground state.", "r²SCAN puts Cu's and Ag's filled d levels too high, so such a compound's gap is typically 0.8 to 1.5 eV too narrow, and can close."], "caution": "Some of these results are doubtful; see the notes after them.", "structure": {"cell": {"a": 3.181, "b": 9.642, "c": 4.904, "beta": 93.62}, "sites": [["Ag", "4f", 0.236, 0.0716, 0.2007], ["C", "2e", 0.797, 0.25, 0.7148], ["O", "2e", 0.9738, 0.25, 0.9603], ["O", "4f", 0.2906, 0.6348, 0.4068]], "relaxed_in": "r²SCAN", "starting_structure": "a measured one from the Crystallography Open Database"}, "values": {"energy_to_exchange_two_nearby_atoms_eV": 12.0}, "ground_state": {"method": "r²SCAN", "program": "dft", "energy_above_hull_meV_per_atom": 0, "magnetic_order": "none"}, "notes_on_the_results": {"notes": ["The cheapest pair that stays exchanged is C–O1 (2.95 Å), whose exchange takes 12.00 eV.", "The exchanged O ends 0.7 Å from the site that it was given, so the energy is that of what the swap turns into, and not of a plain pair of antisites. The distances that shorten by 0.4 Å or more, to under 3.6 Å, are 1 Ag–Ag from 3.44 to 2.70 Å, 2 Ag–C from 3.19 to 2.21 Å, 2 Ag–O from 3.19 to 2.35 Å, 2 Ag–O from 3.19 to 2.69 Å, 2 Ag–C from 3.52 to 3.03 Å, 2 Ag–O from 3.42 to 2.91 Å and 12 more, which may include new bonds. Besides, 2 O and 1 C move by 0.6 to 0.9 Å.", "The crystal's gap in r²SCAN is 0.81 eV, and the swap leaves 4.0 empty states in it, about 0.3 eV above the valence band.", "A learned potential (PET-OMat) gave DFT its first guesses. It also pushed the atoms around this pair to look for other minima, and the lowest that it reached in that way led DFT to the same energy as another starting structure. Also relaxed: C–O2 (3.20 Å) from its first guess, 0.25 eV higher; C–O2 (3.65 Å) from a pushed guess, 0.26 eV higher; C–O2 (3.65 Å) from its first guess, 0.51 eV higher; C–O2 (3.20 Å) from a pushed guess, 0.67 eV higher. C–O2 (1.28 Å) and C–O1 (1.30 Å) don't count, since on relaxing one of the two atoms goes back to its own site. The relaxation kept any symmetry that the pair has, which may be all that stops its atoms from going back."]}, "run_times": {"this_property": ["The learned potential PET-OMat, relaxations of a supercell with an antisite pair, 2 runs (96 atoms): 1.7 min (2 defect positions) and 2.8 min (3 defect positions) on 16 vCPUs.", "r²SCAN relaxation in a fixed cell, 14 runs (96 atoms, 8 k-points): from 4.7 min (5 steps) to 52 min (57 steps) on 16 vCPUs (AMD EPYC), summing to 6.5 h.", "r²SCAN single point, 23 runs (96 atoms): from 2.8 min to 5.0 min (both of those: 8 k-points, spin-polarised) on 16 vCPUs (AMD EPYC), summing to 92 min.", "r²SCAN single point, 2 runs (12 atoms): 5 s (64 k-points) and 13 s (288 k-points) on 4 vCPUs (AMD EPYC).", "Together these used 130 vCPU-hours.", "Its runs, timed or not, include those on the perfect crystal."]}}